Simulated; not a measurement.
{"formula": "C34H32N2O4", "space_group": "P-1", "property": "Bader charges", "method": {"name": "r²SCAN+rVV10, with Bader's analysis of the density", "program": "our DFT code", "known_error": "In our tests on over 100 crystals, our DFT code's and VASP's mean charges of an element differed by 0.01 e in the median, and by about 0.3 e at most, in perchlorates, where our DFT code's match a calculation with all the electrons."}, "notes": ["Sites are numbered by element in the order of the structure's list, and are given only where an element's atoms differ by 0.05 e or more.", "A Bader charge is not an oxidation state: in a salt it's usually smaller, and in an alloy it also counts how the atoms share the space.", "Our own script averages the atoms' charges, and gives any maximum of the density on a bond between two like atoms of a non-metal or metalloid to those atoms."], "caution": "The crystal's structure or ground state is in some doubt; see the notes after the results.", "structure": {"cell": {"a": 7.09, "b": 8.676, "c": 11.644, "alpha": 71.6, "beta": 79.74, "gamma": 69.32}, "sites": [["C", "2i", 0.0184, 0.4296, 0.1617], ["C", "2i", 0.0248, 0.695, 0.6186], ["C", "2i", 0.0663, 0.5468, 0.7222], ["C", "2i", 0.0998, 0.144, 0.3639], ["C", "2i", 0.1098, 0.6786, 0.504], ["C", "2i", 0.1341, 0.2713, 0.1485], ["C", "2i", 0.1764, 0.1261, 0.2508], ["C", "2i", 0.192, 0.3875, 0.706], ["C", "2i", 0.2399, 0.5227, 0.4877], ["C", "2i", 0.2377, 0.232, 0.8139], ["C", "2i", 0.2822, 0.3733, 0.5904], ["C", "2i", 0.3353, 0.5089, 0.3716], ["C", "2i", 0.3541, 0.7431, 0.9573], ["C", "2i", 0.4143, 0.2161, 0.5697], ["C", "2i", 0.4652, 0.3563, 0.3564], ["C", "2i", 0.4588, 0.5659, 0.0361], ["C", "2i", 0.503, 0.2086, 0.4564], ["H", "2i", 0.009, 0.4597, 0.9168], ["H", "2i", 0.0765, 0.7901, 0.4258], ["H", "2i", 0.1335, 0.0345, 0.443], ["H", "2i", 0.1957, 0.2556, 0.059], ["H", "2i", 0.1557, 0.8355, 0.0919], ["H", "2i", 0.2097, 0.9909, 0.9748], ["H", "2i", 0.2729, 0.0024, 0.2395], ["H", "2i", 0.228, 0.743, 0.9152], ["H", "2i", 0.305, 0.624, 0.296], ["H", "2i", 0.3506, 0.5272, 0.1096], ["H", "2i", 0.3848, 0.8645, 0.0775], ["H", "2i", 0.3952, 0.9121, 0.5574], ["H", "2i", 0.4184, 0.4287, 0.9214], ["H", "2i", 0.4472, 0.102, 0.6456], ["H", "2i", 0.4582, 0.791, 0.8857], ["H", "2i", 0.4583, 0.6529, 0.7315], ["O", "2i", 0.0931, 0.1776, 0.8699], ["O", "2i", 0.4163, 0.1629, 0.8437], ["N", "2i", 0.2709, 0.867, 0.0316]], "relaxed_in": "r²SCAN+rVV10", "starting_structure": "a measured one from the Crystallography Open Database"}, "values": {"mean_charges_e": {"C": 0.1, "H": 0.13, "O": -1.29, "N": -1.19}, "charges_of_unlike_sites_e": {"C1": -0.06, "C2": 0.0, "C3": 0.0, "C4": -0.04, "C5": -0.02, "C6": -0.06, "C7": -0.05, "C8": -0.03, "C9": 0.01, "C10": 1.73, "C11": 0.0, "C12": -0.03, "C13": 0.3, "C14": -0.04, "C15": -0.02, "C16": 0.01, "C17": -0.04, "H1": 0.05, "H2": 0.05, "H3": 0.05, "H4": 0.04, "H5": 0.5, "H6": 0.52, "H7": 0.07, "H8": 0.05, "H9": 0.04, "H10": 0.03, "H11": 0.52, "H12": 0.04, "H13": 0.02, "H14": 0.05, "H15": 0.05, "H16": 0.03}, "mean_basin_volumes_Å3": {"C": 9.9, "H": 5.7, "O": 17.6, "N": 13.6}}, "ground_state": {"method": "r²SCAN+rVV10", "program": "our DFT code", "energy_above_hull_meV_per_atom": 135, "magnetic_order": "none"}, "notes_on_the_results": {"notes": ["The basins leave out 3% of the cell, where the density is under 0.001 electrons per bohr³.", "The remaining notes are on the crystal's structure and ground state.", "In our tests on crystals of molecules, so narrow a gap in r²SCAN+rVV10 was typically 25 to 40% narrower than HSE06's, which may itself be too narrow."]}, "run_times": {"this_property": ["Our DFT code, r²SCAN+rVV10 single point with Bader charges (72 atoms, 72 k-points): 62 s on 16 vCPUs (Intel Xeon)."]}}